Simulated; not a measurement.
{"film": "amorphous In–Ga oxide (In:Ga = 2:1)", "atoms_in_a_cell": {"In": 48, "Ga": 24, "O": 108}, "method": "Plane-wave PAW calculations in our DFT code, on periodic amorphous cells of about 72 metal atoms, which a learned potential quenched and r²SCAN relaxed. The other methods are single points there, and the nuclei are at rest. DD-PBE0 has 1/ε∞ of exact exchange, and HISS is a double range-separated hybrid. DD-RSH-CAM has Thomas and Fermi's range here, counting the d shells, which isn't fitted to ε(q) as the published method's is. In the gaps that share is 0.259 and that range 1.28 Å⁻¹, while for ε∞ DD-PBE0's share is 1.11 over r²SCAN's ε∞ of the cell. The structures are from the one k-point (¼, ¼, ¼), and the levels and masses from a 2×2×2 mesh that includes Γ. Permittivities are by perturbation theory, with the field on a shifted 2×2×2 mesh. The middle of the smooth cutoff is at 540 eV, or 510 in the hybrids and 570 in TASK, and the ageing's trials were at 330.", "film's_making": "The film is modelled by 8 cubic, periodic and stoichiometric cells of 180 atoms, with no surface and no hydrogen of their own. A learned potential cooled each from a melt, at 10 K/ps from 1,900 to 700 K, at no pressure. r²SCAN relaxed the cells to zero pressure, though a cube keeps a shear stress of about 1 GPa, and aged them: it put a vacancy (neutral, and +2) or a proton at each O, or a hydride beside each metal atom, relaxed, undid that and relaxed again, and kept any form that was over 0.04 eV lower with no O–O or metal–metal bond. A wider search can still find lower ones. A sputtered or ALD film isn't made so, and its structure may differ.", "definitions": "The gap is from the highest filled level to the lowest empty one. The former is a localised tail state, so it isn't a Tauc gap. An edge's zero is the electrostatic potential within 0.5 Å of the O nuclei, less the free atom's, as a mean. It depends on the PAW datasets, so only changes between films in one method mean anything. Those aren't band offsets, since the zero moves with O's neighbours, as a core level does. The mass is the mean of three at the conduction band's minimum, with no carriers. The ions' part is harmonic and at fixed strain, and one soft mode can raise it greatly, so a film's is its cells' median. A metal atom is bonded to each O within 2.65 Å for In, 2.4 for Ga and 2.5 for Zn. The number of atoms that a state is spread over is the inverse of the sum of their shares' squares. Bragg strength is the mean of the three largest |⟨exp(ik·r)⟩|², and crystal-like atoms are counted by Steinhardt's q₆, each for the more ordered of the cations and the anions. A cell that passed 0.35 or 25% was dropped.", "known_errors": "In one cell of InGaZnO₄, Γ alone gave gaps within 0.05 eV (1.1%) of this mesh's in r²SCAN, TASK, HSE06, PBE0, DD-RSH-CAM and G₀W₀, and finer meshes raised r²SCAN's ε∞ by 0.4%. G₀W₀'s gap there, at Γ, was 21% wider from HSE06 than from r²SCAN. Before any ageing, eight cells of InGaZnO₄ that were three times as large had mean gaps at Γ 11 ± 4% narrower in r²SCAN and 7 ± 2% in HSE06 than eight of this size (with standard errors). So the gap isn't converged in size, probably since a larger cell holds a deeper tail state. In r²SCAN those cells were 1.3 ± 0.8% denser, and their mean bonds 0.1 to 0.2% longer. For ten cells drawn at random across the films, r²SCAN in VASP (at 600 eV, with its own PAW datasets) gave gaps at Γ 1.2 to 2.7% narrower than our DFT code's, and pressures of 0.8 to 1.1 GPa, which our DFT code's stiffnesses turn into 0.8 to 1.2% more volume. With harder datasets, at 750 eV and Γ alone, one of them had −0.6 GPa.", "lab_check": "Against measured films, r²SCAN's densities of InGaZnO₄, In₂O₃ and Ga₂O₃ were 2.3% off and the peaks of six bond lengths 0.9% (root mean squares), within our bars of 5 and 2%. Ten measured gaps, of eight compositions from In:Ga:Zn 1:0:1 to Ga₂O₃, were compared with the nearest of ours. On average HSE06's were 21% too narrow, which misses our bar of 15%, r²SCAN's 56%, TASK's 25% and those of G₀W₀ on r²SCAN 6%, while HISS's were 8% too wide, DD-PBE0's 9% and DD-RSH-CAM's 34%. A measured gap is an extrapolated onset, which leaves out the tail states that set these. HSE06's changes with composition were off by 18% of the measured changes (0.14 eV), within our bar of 50%. With no bar set, for InGaZnO₄ and Ga₂O₃ the root of DD-PBE0's ε∞ was 3 to 5% under the refractive index at 620 to 980 nm, and that ε∞ with the ions' part was 1 and 10% over the static permittivity. The masses and edges weren't checked.", "cell": 8, "structure_in_r²SCAN": {"cube's_side_Å": 13.109, "positions_Å": ["In 5.108 11.521 6.983", "In 3.697 10.213 0.205", "In 9.887 4.711 7.234", "In 4.443 7.896 6.383", "In 7.483 3.298 4.652", "In 8.042 11.722 8.843", "In 7.361 9.265 6.022", "In 0.212 1.130 2.670", "In 9.027 3.975 1.794", "In 7.493 12.552 11.987", "In 0.291 11.399 0.423", "In 12.964 12.952 8.945", "In 10.398 1.601 3.984", "In 12.530 4.700 4.503", "In 8.634 9.383 11.309", "In 4.892 1.275 4.473", "In 12.726 5.637 9.452", "In 2.535 10.162 8.706", "In 10.332 7.495 5.353", "In 4.301 0.867 0.600", "In 4.780 7.301 1.922", "In 12.553 9.566 9.457", "In 2.208 7.422 3.937", "In 5.462 10.796 3.631", "In 12.511 9.916 3.670", "In 2.744 4.591 1.640", "In 7.486 0.475 1.882", "In 12.567 2.487 7.067", "In 8.923 5.204 10.196", "In 11.041 10.466 6.568", "In 9.594 1.812 9.871", "In 12.765 3.783 1.544", "In 0.528 1.661 12.154", "In 4.284 3.404 6.989", "In 10.361 11.916 1.998", "In 7.990 12.417 5.267", "In 7.507 2.363 7.485", "In 7.415 2.886 12.251", "In 11.429 7.234 11.976", "In 7.070 9.707 1.175", "In 0.538 7.208 1.402", "In 5.431 1.107 9.953", "In 7.741 6.341 13.097", "In 0.713 8.068 6.579", "In 5.534 10.223 10.463", "In 3.778 3.534 11.810", "In 2.870 0.497 7.662", "In 10.455 1.146 0.101", "Ga 3.072 6.219 8.994", "Ga 0.081 12.936 5.741", "Ga 2.704 12.427 2.606", "Ga 1.377 5.445 11.911", "Ga 1.741 8.651 11.867", "Ga 5.692 3.692 1.882", "Ga 6.021 4.611 9.760", "Ga 2.304 10.732 5.236", "Ga 2.689 12.516 11.096", "Ga 10.847 11.960 11.326", "Ga 10.294 7.580 8.771", "Ga 10.132 0.588 6.985", "Ga 1.277 5.087 6.846", "Ga 4.631 6.872 11.687", "Ga 1.555 2.844 9.505", "Ga 10.495 9.153 0.908", "Ga 10.776 6.441 2.505", "Ga 7.102 6.116 6.743", "Ga 9.350 9.813 3.771", "Ga 7.635 6.624 3.459", "Ga 2.147 2.703 4.677", "Ga 10.910 4.277 12.308", "Ga 7.028 7.787 9.236", "Ga 4.863 5.332 4.461", "O 8.765 2.181 0.791", "O 5.820 12.562 4.974", "O 2.635 6.824 1.959", "O 11.393 7.502 0.993", "O 3.790 11.041 11.388", "O 10.670 5.760 4.310", "O 1.750 3.456 11.302", "O 12.315 11.971 7.167", "O 2.401 8.887 5.505", "O 1.207 12.753 12.165", "O 4.274 7.120 4.258", "O 7.101 4.265 0.813", "O 4.947 0.302 8.047", "O 3.786 0.921 11.501", "O 10.656 5.497 9.081", "O 1.639 3.652 3.140", "O 7.473 9.726 9.505", "O 3.325 1.669 5.882", "O 4.565 10.218 8.584", "O 3.277 5.453 12.491", "O 6.662 5.034 3.779", "O 4.867 9.443 1.716", "O 2.920 4.956 7.639", "O 8.332 8.336 0.019", "O 0.585 11.298 4.874", "O 8.905 3.428 8.691", "O 8.854 0.078 3.442", "O 0.397 3.855 8.481", "O 4.237 3.017 0.753", "O 1.345 9.495 10.351", "O 0.725 9.706 7.798", "O 7.837 7.175 5.199", "O 11.881 2.677 12.832", "O 11.864 7.627 9.962", "O 5.258 9.699 5.548", "O 12.646 5.806 2.664", "O 6.453 11.675 2.009", "O 12.105 8.801 5.558", "O 12.093 2.906 3.355", "O 10.699 0.695 11.162", "O 0.815 0.857 7.245", "O 11.886 10.282 1.620", "O 6.531 7.928 7.410", "O 5.689 6.750 0.089", "O 0.759 8.561 2.979", "O 3.515 8.295 12.148", "O 9.552 3.405 11.378", "O 1.102 0.999 4.509", "O 11.197 1.360 8.316", "O 0.893 3.588 5.807", "O 8.832 7.557 9.972", "O 11.383 3.895 6.183", "O 10.854 4.640 1.076", "O 3.351 11.165 3.771", "O 5.541 3.019 10.991", "O 1.109 6.247 5.266", "O 0.119 6.361 7.584", "O 9.638 6.834 7.186", "O 10.754 11.069 4.004", "O 8.795 1.472 5.874", "O 3.818 3.889 4.915", "O 7.151 5.840 8.744", "O 3.454 12.139 0.934", "O 9.430 9.361 5.698", "O 1.594 9.809 0.221", "O 6.831 10.507 12.296", "O 4.609 5.080 2.442", "O 0.988 5.023 0.574", "O 3.095 7.762 7.992", "O 3.125 2.348 8.737", "O 6.749 7.899 2.518", "O 7.158 11.211 7.011", "O 9.208 3.217 3.640", "O 7.636 10.462 4.226", "O 7.674 1.343 10.891", "O 2.981 11.609 6.707", "O 7.984 4.465 6.370", "O 8.521 0.637 8.383", "O 9.148 10.129 1.825", "O 9.725 5.935 12.108", "O 6.070 2.393 5.876", "O 1.019 2.084 1.011", "O 12.139 11.470 10.149", "O 0.909 12.295 2.219", "O 10.677 9.312 12.129", "O 4.468 5.628 10.118", "O 6.295 2.251 2.957", "O 6.330 0.914 0.150", "O 8.919 12.681 0.492", "O 9.139 11.467 10.783", "O 0.587 7.319 12.406", "O 10.300 8.238 3.308", "O 5.839 3.253 8.456", "O 5.771 8.017 10.585", "O 8.856 6.083 2.119", "O 9.577 11.988 6.676", "O 11.260 0.693 2.173", "O 11.558 0.916 5.596", "O 7.164 4.971 11.286", "O 2.092 12.297 9.315", "O 11.523 12.231 13.037", "O 6.359 12.258 10.171", "O 0.455 1.482 10.089", "O 12.365 5.201 11.515", "O 3.674 0.901 2.798", "O 1.618 6.088 10.150", "O 10.749 9.352 8.347", "O 5.316 5.777 6.291"], "greatest_shear_stress_from_being_held_cubic_GPa": 1.4}, "network_in_r²SCAN": {"percent_of_atoms_by_their_number_of_bonds": {"In": {"5": 29, "6": 62, "7": 8}, "Ga": {"4": 42, "5": 50, "6": 8}, "O": {"3": 40, "4": 59, "5": 1}}, "bonds'_quartiles_Å": {"In–O": [2.112, 2.174, 2.265], "Ga–O": [1.862, 1.897, 1.973]}, "percent_of_linked_polyhedra_that_share": {"a corner": 69, "an edge": 30, "a face": 1}, "radius_of_a_cell's_widest_void_to_the_nuclei_Å": 2.4, "Bragg_strength": 0.2, "percent_of_crystal-like_atoms": 7, "mean_Bader_charges_e": {"In": 1.95, "Ga": 1.95, "O": -1.3}}, "edge_states_in_HSE06": {"highest_filled": {"atoms_that_it_is_spread_over": 4, "percent_on": {"In": 4, "Ga": 2, "O": 94}}, "lowest_empty": {"atoms_that_it_is_spread_over": 160, "percent_on": {"In": 37, "Ga": 11, "O": 52}}}, "warnings_on_these_values": ["permittivities: soft_polar_mode"], "values": {"gap, in eV": {"r²SCAN": 1.36, "TASK": 2.29, "HSE06": 2.33, "HISS": 3.3, "DD-PBE0": 3.11, "DD-RSH-CAM": 3.81, "G₀W₀ on r²SCAN": 2.57}, "valence edge against a reference at the O atoms, in eV": {"r²SCAN": -10.37, "TASK": -10.9, "HSE06": -11.08, "HISS": -12.13, "DD-PBE0": -11.56, "DD-RSH-CAM": -12.28}, "conduction edge against a reference at the O atoms, in eV": {"r²SCAN": -9.01, "TASK": -8.61, "HSE06": -8.75, "HISS": -8.83, "DD-PBE0": -8.45, "DD-RSH-CAM": -8.47}, "electron's effective mass, in m₀": {"r²SCAN": 0.208, "TASK": 0.257, "HSE06": 0.228}, "optical permittivity ε∞": {"r²SCAN": 4.3, "DD-PBE0": 3.95}, "ions' part of the static permittivity": {"r²SCAN": 11.4}, "density, in g/cm³": {"r²SCAN": 6.57}, "mean In–O bond, in Å": {"r²SCAN": 2.199}, "mean Ga–O bond, in Å": {"r²SCAN": 1.927}, "mean number of bonds of In": {"r²SCAN": 5.79}, "mean number of bonds of Ga": {"r²SCAN": 4.67}, "mean number of bonds of O": {"r²SCAN": 3.61}}, "ageing_in_r²SCAN": {"trials": 396, "of_which_lowered_the_cell": 0, "lower_forms_taken": 0, "each_cell's_fall_in_energy_eV": [0.0], "like_trials_afterwards_at_random_sites": 24, "falls_of_over_0.04_eV_in_those": []}, "note_on_the_runs": "A run of the ageing, or of its test, holds dozens to hundreds of relaxations, of which only the longest gives the steps and atoms below. A figure in a warning there is one run's.", "run_times": ["anneals by molecular dynamics, and relaxations with a learned potential, and not DFT, 7 runs (180 atoms): 178 to 1,066 s each on one shared H100.", "r²SCAN relaxation of the atoms and the volume, in our DFT code (180 atoms): 42 s on 16 vCPUs (AMD EPYC).", "r²SCAN relaxations that age the cell, in our DFT code, 2 runs (179 to 181 atoms): 285 to 1,211 s each on one H200.", "permittivities by perturbation theory, in r²SCAN and then DD-PBE0, in our DFT code (180 atoms): 186 s on one H200.", "single points in r²SCAN, TASK, HSE06, HISS, DD-PBE0, DD-RSH-CAM, with the search for lower states, in our DFT code (180 atoms): 223 s on one H200.", "G₀W₀ on r²SCAN, in our DFT code (180 atoms): 42 s on one H200.", "effective masses by perturbation theory, in r²SCAN, TASK and HSE06, in our DFT code (180 atoms): 23 s on one H200.", "r²SCAN relaxations that test the cell's ageing, in our DFT code (179 atoms): 111 s on one H200."]}